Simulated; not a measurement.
{"material": "Al₀.₅₆₂₅Ga₀.₄₃₇₅As/Hg₀.₅Zn₀.₅S on Al₀.₅₆₂₅Ga₀.₄₃₇₅As(110)", "family": "junctions between semiconductors of different families", "design": {"substrate": "Al0.5625Ga0.4375As", "face": "110", "first": "Al0.5625Ga0.4375As", "second": "Hg0.5Zn0.5S"}, "junction": "Al₀.₅₆₂₅Ga₀.₄₃₇₅As/Hg₀.₅Zn₀.₅S on Al₀.₅₆₂₅Ga₀.₄₃₇₅As(110)", "substrate": "Al0.5625Ga0.4375As", "face": "110", "method": "VASP. Each layer is strained to the substrate's lattice and relaxed in r²SCAN+rVV10. Its band edges are HSE06's, plus the shift that spin–orbit coupling gives the valence edge in r²SCAN. A superlattice of the two, relaxed in r²SCAN, lines them up. An alloy's conduction edge is the centre of its lowest unfolded valley. Its valence edge comes from the centre of its cell's three top levels, split again by the standard three-band formula, with its parents' calculated splitting under this strain and the cell's own strength of spin–orbit coupling.", "check_against_measurements": {"summary": "Against 14 measured junctions between families, the barrier for holes missed by 0.38 eV on average and by up to 0.75. Ten have germanium or its tin alloy as one side, six of them from one laboratory, and all ten steps came out too large in size. Only two join a III–V to a II–VI, and both came out about 0.2 eV too small. The other two, with silicon and copper chloride, came out 0.6 eV too small, and silicon-rich layers were left out of these rules after that was seen. Ten were measured on (001), where the offset depends on the interface's make-up, and all were calculated on (110). Barriers for electrons missed by 0.34 on average, their changes were no better than predicting none, and the gaps weren't scored.", "properties": {"barrier for holes": {"bar": "missed, with values 0.38 eV off on average against a bar of 0.34, though its error in a change is 0.17 where predicting no change has 0.49", "least_change_taken_as_resolved": "0.65 eV"}}, "failed": {"barrier for electrons": "an error in a change of 0.34 eV, against a bar of 0.17 and 0.33 for predicting no change"}}, "limits": "The atoms are at rest and the interfaces abrupt. Each layer is taken as coherent and uniform, whether or not it could be grown so. This method's gaps are mostly too small, by up to about 0.3 eV in cubic III–V compounds, 0.5 in cubic II–VI ones and 0.9 in ZnO, so it can close a narrow gap that is really open. Real interfaces between families mix and dope each other, which is left out. Against the centre of the top levels in cells of 256 atoms, in r²SCAN without spin–orbit coupling, an alloy's valence edge was mostly within 0.04 eV, but up to 0.12 too low in alloys of very unlike anions, whose highest, partly localised level lay up to 0.18 above it. The small cell also mixes the valleys, so the conduction edge can lie 0.3 eV above the cell's lowest level, and is then uncertain by about 0.1.", "definition": "A barrier is the step in energy that a carrier meets in passing from the first layer into the second, as the mean of the superlattice's two interfaces. For electrons it is the second layer's conduction edge less the first's, and for holes the first layer's valence edge less the second's.", "barriers_eV": {"HSE06": {"electrons": -1.17, "holes": 0.692}, "HSE06 with spin–orbit coupling": {"electrons": -1.17, "holes": 0.777}}, "alignment_as_calculated": "of type II, with electrons in the second layer and holes in the first, whose edges lie 0.79 eV apart", "first_layer": {"material": "Al0.5625Ga0.4375As", "cell": "one special quasirandom structure of 32 atoms", "unstrained_a_by_Vegards_law_A": 5.659, "mean_strain_in_plane_percent": 0.0, "strain_along_growth_axis_percent": 0.02, "mean_tensile_stress_in_plane_GPa": -0.0, "mean_bond_lengths_A": {"Al–As": 2.45, "Ga–As": 2.451}, "band_gap_eV": {"HSE06": 2.058, "HSE06 with spin–orbit coupling": 1.957}, "HSE06_valleys_above_conduction_edge_eV": {"X": [0.01, 0.01, 0.0], "Δ": [0.09, 0.09, 0.08], "Γ": [0.12], "L": [0.27, 0.27, 0.26, 0.27]}, "splitting_of_top_two_valence_bands_from_its_parents_under_this_strain_eV": 0.0, "small_cells_own_highest_level_above_the_valence_edge_eV": 0.002, "structure_before_relaxing": {"cell_A": [[8.003, 0.0, 0.0], [0.0, 11.318, 0.0], [0.0, 0.0, 8.003]], "symbols": ["Al", "As", "Al", "As", "Al", "As", "Ga", "As", "Al", "As", "Al", "As", "Al", "As", "Al", "As", "Al", "As", "Ga", "As", "Ga", "As", "Ga", "As", "Ga", "As", "Al", "As", "Ga", "As", "Ga", "As"], "positions_A": [[0.0, 0.0, 1.0], [0.0, 1.415, 3.001], [2.001, 2.83, 3.001], [2.001, 4.244, 1.0], [0.0, 0.0, 5.002], [0.0, 1.415, 7.003], [2.001, 2.83, 7.003], [2.001, 4.244, 5.002], [0.0, 5.659, 1.0], [0.0, 7.074, 3.001], [2.001, 8.488, 3.001], [2.001, 9.903, 1.0], [0.0, 5.659, 5.002], [0.0, 7.074, 7.003], [2.001, 8.488, 7.003], [2.001, 9.903, 5.002], [4.002, 0.0, 1.0], [4.002, 1.415, 3.001], [6.002, 2.83, 3.001], [6.002, 4.244, 1.0], [4.002, 0.0, 5.002], [4.002, 1.415, 7.003], [6.002, 2.83, 7.003], [6.002, 4.244, 5.002], [4.002, 5.659, 1.0], [4.002, 7.074, 3.001], [6.002, 8.488, 3.001], [6.002, 9.903, 1.0], [4.002, 5.659, 5.002], [4.002, 7.074, 7.003], [6.002, 8.488, 7.003], [6.002, 9.903, 5.002]]}, "structure_after_relaxing": {"cell_A": [[8.003, 0.0, 0.0], [0.0, 11.318, 0.0], [0.0, 0.0, 8.004]], "symbols": ["Al", "As", "Al", "As", "Al", "As", "Ga", "As", "Al", "As", "Al", "As", "Al", "As", "Al", "As", "Al", "As", "Ga", "As", "Ga", "As", "Ga", "As", "Ga", "As", "Al", "As", "Ga", "As", "Ga", "As"], "positions_A": [[-0.001, 0.002, 1.0], [0.001, 1.416, 3.001], [2.003, 2.83, 3.004], [2.0, 4.244, 1.001], [-0.001, 0.005, 5.004], [-0.0, 1.416, 7.004], [2.004, 2.832, 7.002], [1.999, 4.246, 5.002], [0.0, 5.661, 0.999], [0.001, 7.073, 3.002], [2.001, 8.488, 3.001], [2.001, 9.905, 1.001], [-0.0, 5.661, 5.004], [0.001, 7.074, 7.003], [2.0, 8.491, 7.004], [2.0, 9.904, 5.002], [4.003, -0.002, 1.0], [4.001, 1.413, 2.999], [5.999, 2.829, 3.003], [6.004, 4.243, 1.0], [4.003, 0.003, 5.004], [4.001, 1.413, 7.006], [5.999, 2.83, 7.002], [6.005, 4.245, 5.002], [4.003, 5.655, 0.999], [4.001, 7.072, 3.002], [6.002, 8.485, 3.001], [6.002, 9.903, 1.001], [4.003, 5.654, 5.004], [4.0, 7.073, 7.004], [6.0, 8.487, 7.003], [6.004, 9.903, 5.001]]}}, "second_layer": {"material": "Hg0.5Zn0.5S", "cell": "one special quasirandom structure of 32 atoms", "unstrained_a_by_Vegards_law_A": 5.64, "mean_strain_in_plane_percent": 0.34, "strain_along_growth_axis_percent": -0.73, "mean_tensile_stress_in_plane_GPa": 0.5, "mean_bond_lengths_A": {"Hg–S": 2.551, "Zn–S": 2.344}, "band_gap_eV": {"HSE06": 1.58, "HSE06 with spin–orbit coupling": 1.564}, "HSE06_valleys_above_conduction_edge_eV": {"Γ": [0.0], "L": [1.57, 1.6, 1.66, 1.65], "X": [2.54, 2.55, 2.47], "Δ": [2.6, 2.61, 2.48]}, "splitting_of_top_two_valence_bands_from_its_parents_under_this_strain_eV": 0.018, "small_cells_own_highest_level_above_the_valence_edge_eV": 0.052, "structure_before_relaxing": {"cell_A": [[8.003, 0.0, 0.0], [0.0, 11.318, 0.0], [0.0, 0.0, 7.96]], "symbols": ["Hg", "S", "Hg", "S", "Zn", "S", "Hg", "S", "Hg", "S", "Hg", "S", "Hg", "S", "Zn", "S", "Zn", "S", "Hg", "S", "Zn", "S", "Zn", "S", "Hg", "S", "Zn", "S", "Zn", "S", "Zn", "S"], "positions_A": [[0.0, 0.0, 0.995], [0.0, 1.415, 2.985], [2.001, 2.83, 2.985], [2.001, 4.244, 0.995], [0.0, 0.0, 4.975], [0.0, 1.415, 6.965], [2.001, 2.83, 6.965], [2.001, 4.244, 4.975], [0.0, 5.659, 0.995], [0.0, 7.074, 2.985], [2.001, 8.488, 2.985], [2.001, 9.903, 0.995], [0.0, 5.659, 4.975], [0.0, 7.074, 6.965], [2.001, 8.488, 6.965], [2.001, 9.903, 4.975], [4.002, 0.0, 0.995], [4.002, 1.415, 2.985], [6.002, 2.83, 2.985], [6.002, 4.244, 0.995], [4.002, 0.0, 4.975], [4.002, 1.415, 6.965], [6.002, 2.83, 6.965], [6.002, 4.244, 4.975], [4.002, 5.659, 0.995], [4.002, 7.074, 2.985], [6.002, 8.488, 2.985], [6.002, 9.903, 0.995], [4.002, 5.659, 4.975], [4.002, 7.074, 6.965], [6.002, 8.488, 6.965], [6.002, 9.903, 4.975]]}, "structure_after_relaxing": {"cell_A": [[8.003, 0.0, 0.0], [0.0, 11.318, 0.0], [0.0, 0.0, 7.918]], "symbols": ["Hg", "S", "Hg", "S", "Zn", "S", "Hg", "S", "Hg", "S", "Hg", "S", "Hg", "S", "Zn", "S", "Zn", "S", "Hg", "S", "Zn", "S", "Zn", "S", "Hg", "S", "Zn", "S", "Zn", "S", "Zn", "S"], "positions_A": [[-0.066, -0.095, 0.937], [0.001, 1.262, 3.093], [2.071, 2.739, 3.029], [2.001, 4.253, 0.992], [-0.043, -0.075, 4.982], [-0.132, 1.409, 6.782], [2.068, 2.692, 6.897], [2.134, 4.401, 4.966], [-0.06, 5.73, 0.925], [-0.126, 7.243, 2.972], [2.059, 8.556, 3.026], [2.129, 9.909, 0.857], [-0.059, 5.675, 4.992], [0.001, 7.391, 6.911], [2.033, 8.567, 6.881], [1.999, 10.06, 5.091], [4.039, -0.09, 0.946], [4.017, 1.104, 2.966], [5.956, 2.785, 3.027], [5.984, 4.102, 0.861], [4.042, -0.085, 4.984], [4.159, 1.251, 6.926], [5.965, 2.746, 6.897], [5.84, 4.252, 5.106], [4.034, 5.783, 0.926], [4.157, 7.096, 3.105], [5.974, 8.561, 3.02], [5.851, 9.757, 0.989], [4.029, 5.741, 4.996], [4.002, 7.258, 6.776], [5.974, 8.563, 6.88], [6.003, 9.914, 4.951]]}}, "superlattice_before_relaxing": {"cell_A": [[8.003, 0.0, 0.0], [0.0, 11.318, 0.0], [0.0, 0.0, 31.845]], "symbols": ["Al", "As", "Al", "As", "Al", "As", "Ga", "As", "Al", "As", "Al", "As", "Al", "As", "Al", "As", "Al", "As", "Ga", "As", "Ga", "As", "Ga", "As", "Ga", "As", "Al", "As", "Ga", "As", "Ga", "As", "Al", "As", "Al", "As", "Al", "As", "Ga", "As", "Al", "As", "Al", "As", "Al", "As", "Al", "As", "Al", "As", "Ga", "As", "Ga", "As", "Ga", "As", "Ga", "As", "Al", "As", "Ga", "As", "Ga", "As", "Hg", "S", "Hg", "S", "Zn", "S", "Hg", "S", "Hg", "S", "Hg", "S", "Hg", "S", "Zn", "S", "Zn", "S", "Hg", "S", "Zn", "S", "Zn", "S", "Hg", "S", "Zn", "S", "Zn", "S", "Zn", "S", "Hg", "S", "Hg", "S", "Zn", "S", "Hg", "S", "Hg", "S", "Hg", "S", "Hg", "S", "Zn", "S", "Zn", "S", "Hg", "S", "Zn", "S", "Zn", "S", "Hg", "S", "Zn", "S", "Zn", "S", "Zn", "S"], "positions_A": [[8.002, 0.002, 1.0], [0.001, 1.416, 3.001], [2.003, 2.83, 3.004], [2.0, 4.244, 1.001], [8.002, 0.005, 5.004], [8.003, 1.416, 7.004], [2.004, 2.832, 7.002], [1.999, 4.246, 5.002], [0.0, 5.661, 0.999], [0.001, 7.073, 3.002], [2.001, 8.488, 3.001], [2.001, 9.905, 1.001], [8.003, 5.661, 5.004], [0.001, 7.074, 7.003], [2.0, 8.491, 7.004], [2.0, 9.904, 5.002], [4.003, 11.316, 1.0], [4.001, 1.413, 2.999], [5.999, 2.829, 3.003], [6.004, 4.243, 1.0], [4.003, 0.003, 5.004], [4.001, 1.413, 7.006], [5.999, 2.83, 7.002], [6.005, 4.245, 5.002], [4.003, 5.655, 0.999], [4.001, 7.072, 3.002], [6.002, 8.485, 3.001], [6.002, 9.903, 1.001], [4.003, 5.654, 5.004], [4.0, 7.073, 7.004], [6.0, 8.487, 7.003], [6.004, 9.903, 5.001], [8.002, 0.002, 9.004], [0.001, 1.416, 11.006], [2.003, 2.83, 11.008], [2.0, 4.244, 9.006], [8.002, 0.005, 13.008], [8.003, 1.416, 15.009], [2.004, 2.832, 15.007], [1.999, 4.246, 13.006], [0.0, 5.661, 9.004], [0.001, 7.073, 11.007], [2.001, 8.488, 11.006], [2.001, 9.905, 9.005], [8.003, 5.661, 13.008], [0.001, 7.074, 15.007], [2.0, 8.491, 15.009], [2.0, 9.904, 13.007], [4.003, 11.316, 9.005], [4.001, 1.413, 11.004], [5.999, 2.829, 11.007], [6.004, 4.243, 9.004], [4.003, 0.003, 13.008], [4.001, 1.413, 15.01], [5.999, 2.83, 15.006], [6.005, 4.245, 13.007], [4.003, 5.655, 9.003], [4.001, 7.072, 11.006], [6.002, 8.485, 11.005], [6.002, 9.903, 9.006], [4.003, 5.654, 13.008], [4.0, 7.073, 15.008], [6.0, 8.487, 15.007], [6.004, 9.903, 13.005], [7.938, 11.223, 16.945], [0.001, 1.262, 19.102], [2.071, 2.739, 19.037], [2.001, 4.253, 17.001], [7.96, 11.243, 20.99], [7.871, 1.409, 22.79], [2.068, 2.692, 22.905], [2.134, 4.401, 20.975], [7.943, 5.73, 16.933], [7.877, 7.243, 18.98], [2.059, 8.556, 19.035], [2.129, 9.909, 16.866], [7.944, 5.675, 21.001], [0.001, 7.391, 22.92], [2.033, 8.567, 22.89], [1.999, 10.06, 21.1], [4.039, 11.228, 16.955], [4.017, 1.104, 18.975], [5.956, 2.785, 19.036], [5.984, 4.102, 16.87], [4.042, 11.233, 20.993], [4.159, 1.251, 22.935], [5.965, 2.746, 22.906], [5.84, 4.252, 21.115], [4.034, 5.783, 16.934], [4.157, 7.096, 19.113], [5.974, 8.561, 19.028], [5.851, 9.757, 16.998], [4.029, 5.741, 21.004], [4.002, 7.258, 22.785], [5.974, 8.563, 22.889], [6.003, 9.914, 20.959], [7.938, 11.223, 24.864], [0.001, 1.262, 27.02], [2.071, 2.739, 26.955], [2.001, 4.253, 24.919], [7.96, 11.243, 28.908], [7.871, 1.409, 30.708], [2.068, 2.692, 30.824], [2.134, 4.401, 28.893], [7.943, 5.73, 24.851], [7.877, 7.243, 26.898], [2.059, 8.556, 26.953], [2.129, 9.909, 24.784], [7.944, 5.675, 28.919], [0.001, 7.391, 30.838], [2.033, 8.567, 30.808], [1.999, 10.06, 29.018], [4.039, 11.228, 24.873], [4.017, 1.104, 26.893], [5.956, 2.785, 26.954], [5.984, 4.102, 24.788], [4.042, 11.233, 28.911], [4.159, 1.251, 30.853], [5.965, 2.746, 30.824], [5.84, 4.252, 29.033], [4.034, 5.783, 24.852], [4.157, 7.096, 27.031], [5.974, 8.561, 26.946], [5.851, 9.757, 24.916], [4.029, 5.741, 28.923], [4.002, 7.258, 30.703], [5.974, 8.563, 30.807], [6.003, 9.914, 28.877]]}, "superlattice_after_relaxing": {"cell_A": [[8.003, 0.0, 0.0], [0.0, 11.318, 0.0], [0.0, 0.0, 31.845]], "symbols": ["Al", "As", "Al", "As", "Al", "As", "Ga", "As", "Al", "As", "Al", "As", "Al", "As", "Al", "As", "Al", "As", "Ga", "As", "Ga", "As", "Ga", "As", "Ga", "As", "Al", "As", "Ga", "As", "Ga", "As", "Al", "As", "Al", "As", "Al", "As", "Ga", "As", "Al", "As", "Al", "As", "Al", "As", "Al", "As", "Al", "As", "Ga", "As", "Ga", "As", "Ga", "As", "Ga", "As", "Al", "As", "Ga", "As", "Ga", "As", "Hg", "S", "Hg", "S", "Zn", "S", "Hg", "S", "Hg", "S", "Hg", "S", "Hg", "S", "Zn", "S", "Zn", "S", "Hg", "S", "Zn", "S", "Zn", "S", "Hg", "S", "Zn", "S", "Zn", "S", "Zn", "S", "Hg", "S", "Hg", "S", "Zn", "S", "Hg", "S", "Hg", "S", "Hg", "S", "Hg", "S", "Zn", "S", "Zn", "S", "Hg", "S", "Zn", "S", "Zn", "S", "Hg", "S", "Zn", "S", "Zn", "S", "Zn", "S"], "positions_A": [[7.974, 0.066, 0.935], [-0.003, 1.549, 2.907], [2.0, 2.963, 3.017], [1.986, 4.49, 1.123], [8.005, 0.158, 4.931], [8.004, 1.559, 6.94], [2.005, 2.971, 6.998], [1.998, 4.379, 5.007], [-0.051, 5.826, 0.98], [-0.008, 7.225, 2.984], [1.996, 8.645, 2.971], [2.001, 10.022, 0.972], [8.004, 5.799, 4.969], [0.002, 7.226, 6.955], [2.001, 8.645, 6.97], [1.999, 10.053, 4.973], [4.021, 11.381, 0.942], [4.004, 1.557, 2.909], [6.002, 2.983, 2.967], [6.019, 4.321, 0.921], [4.001, 0.156, 4.938], [4.0, 1.551, 6.961], [5.997, 2.968, 6.972], [6.005, 4.383, 4.975], [4.056, 5.766, 1.003], [4.008, 7.232, 2.964], [6.004, 8.644, 2.996], [5.994, 9.969, 0.966], [4.003, 5.791, 4.951], [3.998, 7.223, 6.942], [5.998, 8.638, 6.977], [6.004, 10.064, 4.985], [8.002, 0.146, 8.934], [0.002, 1.57, 10.921], [2.004, 2.982, 10.989], [2.0, 4.395, 8.989], [8.006, 0.146, 12.9], [8.006, 1.599, 14.841], [2.063, 2.892, 14.978], [2.009, 4.378, 13.012], [-0.001, 5.808, 8.944], [0.001, 7.207, 10.947], [1.999, 8.628, 10.972], [2.001, 10.05, 8.976], [8.007, 5.799, 12.946], [0.018, 7.317, 14.844], [2.027, 8.677, 14.972], [2.007, 10.067, 12.96], [4.006, 11.459, 8.966], [4.002, 1.57, 10.963], [6.0, 2.982, 10.979], [6.005, 4.391, 8.969], [4.002, 0.172, 12.972], [4.01, 1.427, 15.064], [5.949, 2.887, 14.957], [5.997, 4.387, 13.003], [4.005, 5.801, 8.931], [4.003, 7.221, 10.924], [6.006, 8.626, 10.989], [6.005, 10.047, 8.989], [4.002, 5.792, 12.901], [3.986, 7.255, 14.839], [5.979, 8.616, 14.964], [5.998, 10.071, 12.986], [7.914, 11.36, 16.817], [0.005, 1.078, 19.172], [2.06, 2.562, 19.004], [2.005, 4.084, 16.956], [7.962, 11.069, 21.059], [7.871, 1.24, 22.856], [2.062, 2.55, 22.897], [2.137, 4.232, 20.95], [7.976, 5.705, 16.779], [7.865, 7.061, 18.984], [2.037, 8.349, 19.076], [2.101, 9.828, 16.914], [7.949, 5.516, 21.015], [0.003, 7.212, 22.959], [2.033, 8.399, 22.932], [2.002, 9.88, 21.134], [4.031, 11.189, 16.967], [4.017, 0.944, 19.049], [5.974, 2.596, 19.066], [5.995, 4.045, 16.963], [4.043, 11.061, 21.054], [4.154, 1.094, 22.979], [5.967, 2.588, 22.938], [5.843, 4.087, 21.143], [4.017, 5.755, 16.862], [4.155, 6.939, 19.154], [5.976, 8.398, 19.05], [5.883, 9.71, 17.041], [4.033, 5.58, 21.043], [3.999, 7.076, 22.847], [5.972, 8.385, 22.93], [6.004, 9.739, 21.0], [7.942, 11.073, 24.944], [0.005, 1.088, 27.123], [2.079, 2.562, 26.98], [1.993, 4.077, 24.944], [7.97, 11.073, 29.015], [7.882, 1.282, 30.832], [2.025, 2.825, 31.073], [2.15, 4.245, 28.887], [7.944, 5.573, 24.903], [7.874, 7.085, 26.96], [2.055, 8.398, 26.986], [2.128, 9.745, 24.823], [7.966, 5.501, 28.957], [-0.003, 7.163, 30.973], [2.035, 8.468, 30.969], [2.0, 9.86, 29.084], [4.041, 11.059, 24.907], [4.018, 0.923, 26.931], [5.958, 2.608, 26.967], [5.981, 3.943, 24.824], [4.033, 11.055, 28.946], [4.109, 1.235, 30.807], [5.969, 2.725, 30.921], [5.849, 4.101, 29.03], [4.019, 5.616, 24.934], [4.158, 6.948, 27.112], [5.973, 8.409, 26.978], [5.858, 9.594, 24.95], [4.033, 5.593, 29.008], [4.005, 7.068, 30.869], [5.969, 8.474, 30.906], [6.005, 9.742, 28.919]]}, "run_times": ["r²SCAN+rVV10 relaxation of a strained layer in VASP, 2 runs (32 atoms): 412 to 2,169 s each on 16 vCPUs (AMD EPYC).", "r²SCAN and HSE06 levels of a strained layer in VASP, 2 runs (32 atoms): 918 to 1,846 s each on 16 vCPUs (AMD EPYC).", "r²SCAN levels of a strained layer, without and with spin–orbit coupling, in VASP, 2 runs (32 atoms): 422 to 517 s each on 16 vCPUs (AMD EPYC).", "r²SCAN relaxation of the superlattice in VASP (128 atoms): 2,946 s on 60 vCPUs (AMD EPYC)."]}